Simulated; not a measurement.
{"formula": "SrCo2Si2", "space_group": "I4/mmm", "property": "electron–phonon coupling and superconductivity", "method": {"name": "Harmonic phonons and their coupling to the electrons by linear response in r²SCAN, without spin–orbit coupling, and then the isotropic Eliashberg equations, with an assumed μ* of 0.13, the conventional value (arXiv:cond-mat/9604124), which we take at the phonons' root mean square energy", "program": "dft", "known_error": "In our tests on 39 superconductors it gave 0.3 to 5.5 times the measured transition temperature, and typically 1.3 times, on 20 its λ was typically 1.5 times the value inferred from experiment, and a few metals that hardly superconduct, or don't, got transitions of up to 12 K."}, "notes": ["The mesh of phonons stands for a supercell 11 Å wide. The electrons' smearing of 0.4 eV, with which the phonons were calculated, can hide a weak charge-density wave. For the sums over the Fermi surface, the phonons and their coupling were interpolated onto a much denser mesh.", "A transition temperature of zero means that none was found down to 0.1 K."], "values": {"electron_phonon_coupling_lambda": 0.18, "lambda_by_the_element_that_moves": {"Sr": 0.04, "Co": 0.07, "Si": 0.06}, "three_lowest_branches_share_of_lambda_percent": 35, "most_strongly_coupled_share_of_the_zone_that_gives_half_of_lambda_percent": 38, "superconducting_temperature_K": 0.0, "superconducting_temperature_at_other_mu_star_K": {"0.10": 0, "0.16": 0}, "superconducting_temperature_anisotropic_K": 0.0, "sommerfeld_coefficient_with_phonon_enhancement_mJ_per_K2_per_mol_of_formula_units": 4.3, "states_of_both_spins_at_fermi_level_per_eV_per_atom": 0.31, "plasma_energy_eV": 3.7, "root_mean_square_fermi_speed_1e6_m_per_s": 0.53, "coupling_weighted_logarithmic_mean_phonon_energy_meV": 21, "coupling_weighted_root_mean_square_phonon_energy_meV": 28, "lambda_times_mean_square_phonon_energy_meV2": 130, "phonon_energy_below_which_half_of_lambda_lies_meV": 21, "highest_phonon_energy_meV": 50}, "structure": {"cell": {"a": 3.906, "c": 10.832}, "sites": [["Sr", "2a", 0, 0, 0], ["Co", "4d", 0, 0.5, 0.25], ["Si", "4e", 0, 0, 0.3516]], "relaxed_in": "r²SCAN", "starting_structure": "a calculated one from the Materials Project"}, "ground_state": {"method": "r²SCAN", "program": "dft", "energy_above_hull_meV_per_atom": 0, "magnetic_order": "none"}, "notes_on_the_results": {"notes": ["With an eighth of the points on the mesh for the Fermi surface, λ comes out 4% lower. The full mesh's density of states is within 3% of the converged one. The phonons' own mesh wasn't refined. At q = (0.5, 0, 0.5) in the reciprocal axes of the cell that is given, where a distortion would double the primitive cell, the phonons are merely interpolated, so an instability there could be missed."]}, "run_times": {"this_property": ["r²SCAN single point, 2 runs (5 atoms): 6 s (128 k-points) and 6 s (1,125 k-points) on 4 vCPUs.", "r²SCAN relaxation (5 atoms, 512 k-points, 2 steps): 5 s on 4 vCPUs (AMD EPYC).", "r²SCAN DFPT electron–phonon coupling with its ground state, Boltzmann resistivity and Eliashberg equations (5 atoms, 432 k-points, 16-point q-mesh, 8,192-point fine k- and q-mesh): 59 min on 16 vCPUs (Intel Xeon).", "Together these used 16 vCPU-hours."]}}